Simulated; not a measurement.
{"formula": "AuAlS2", "space_group": "C2/c", "property": "band gap", "method": {"name": "HSE06, without phonons or spin–orbit coupling, but for the values that name the coupling", "program": "dft", "known_error": "In our tests on 150 semiconductors to which it gave 1 to 4 eV, HSE06 missed the measured gap by 0.3 eV on average, and was up to about 1 eV too narrow in ionic ones."}, "notes": ["HSE06's band edges were sought on its k-mesh, at points where the ground state's bands lie at or near their edges, and where its own levels pointed to a narrower gap. So a place that symmetry doesn't fix is usually taken from those bands, and is only rough.", "The change that spin–orbit coupling makes to the gap is from HSE06 made self-consistent with it.", "In our tests on 16 gaps under 4 eV, HSE06 with the coupling was 0.2 eV narrower than measured on average, and it can be 1 eV narrower in an ionic crystal.", "Coordinates of k are in the reciprocal axes of the conventional cell."], "values": {"band_gap_eV": 3.61, "gap_type": "indirect", "valence_top_at": "near k = (0.52, 0.02, 0.1)", "conduction_bottom_at": "near k = (0.34, 0.98, −0.24)", "least_direct_gap_eV": 3.81, "least_direct_gap_at": "near k = (0.62, 0, 0.02)", "band_gap_with_spin_orbit_eV": 3.49, "least_direct_gap_with_spin_orbit_eV": 3.69}, "structure": {"cell": {"a": 7.744, "b": 10.237, "c": 5.894, "beta": 120.46}, "sites": [["Au", "4e", 0, 0.0834, 0.25], ["Al", "4e", 0, 0.4859, 0.25], ["S", "8f", 0.1714, 0.3758, 0.6325]], "relaxed_in": "r²SCAN+rVV10", "starting_structure": "a calculated one from the Alexandria database"}, "ground_state": {"method": "r²SCAN+rVV10", "program": "dft", "energy_above_hull_meV_per_atom": 159, "band_gap_eV": 2.94, "band_gap_with_spin_orbit_eV": 2.82, "magnetic_order": "none"}, "notes_on_the_results": {"notes": ["At their nearest, the two edges' k-points lie 0.26 Å⁻¹ apart.", "The remaining notes are on the crystal's structure and ground state.", "The crystal's relaxation began in space group P-1 with 8 atoms in the primitive cell, and ended within 0.03 Å of the higher symmetry of space group C2/c.", "The crystal lies 159 meV per atom above another structure of this formula, one from OQMD in space group R-3m."]}, "run_times": {"this_property": ["HSE06 single point with band energies, 2 runs (8 atoms): 8 s (3×3×3 k-mesh, bands at 5 k-points) and 9 s (60 k-points, bands at 9 k-points) on 16 vCPUs (AMD EPYC).", "HSE06+SOC single point with band energies (8 atoms, 3×3×3 k-mesh, bands at 5 k-points): 1.7 min on 16 vCPUs (Intel Xeon).", "Together these used 31 vCPU-minutes."]}}